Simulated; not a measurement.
{"formula": "Pb4SeBr6", "space_group": "Imm2", "property": "spin–orbit splittings at the band edges", "method": {"name": "r²SCAN with spin–orbit coupling", "program": "dft", "known_error": "In our tests on 11 semiconductors with no atom heavier than tellurium, r²SCAN's split-off energies were typically 5% under the measured ones (in Carrier and Wei, arXiv:cond-mat/0403409), while its gaps are usually too narrow, and its spin splittings have had only one test against measurement (Sakano et al., arXiv:1205.3005)."}, "notes": ["The bands, and so the gap, were made self-consistent with spin–orbit coupling, with no atom moved.", "Coordinates of k are in the reciprocal axes of the conventional cell.", "The remaining notes are on the crystal's structure and ground state.", "Without spin–orbit coupling, the gap in r²SCAN+rVV10 of a halide of Tl or Pb is typically about 10% too narrow.", "With spin–orbit coupling a gap in r²SCAN+rVV10 is usually too narrow, so it needn't be nearer the real one than the gap without."], "structure": {"cell": {"a": 4.332, "b": 15.765, "c": 9.859}, "sites": [["Pb", "2a", 0, 0, 0], ["Pb", "2b", 0, 0.5, 0.0315], ["Pb", "4d", 0, 0.2452, 0.7776], ["Se", "2a", 0, 0, 0.7147], ["Br", "4d", 0, 0.1189, 0.2949], ["Br", "4d", 0, 0.3102, 0.078], ["Br", "4d", 0, 0.3629, 0.4687]], "relaxed_in": "r²SCAN+rVV10", "starting_structure": "a calculated one from the Materials Project"}, "values": {"r²SCAN_gap_without_the_coupling_eV": 2.31, "r²SCAN_gap_with_the_coupling_eV": 1.81, "valence_top_at": "near k = (0.27, 1, 0)", "conduction_bottom_at": "near k = (0, 0.92, 0)", "valence_spin_splitting_meV": 31, "conduction_spin_splitting_meV": 27, "conduction_spin_splitting_coefficient_α_eV_Å": 0.4}, "measured": ["Measured: optical gap 1.6 eV (single crystal, 298 K, approximate value, reflectance).", "Measured: optical gap 2.62 eV (at an unstated temperature)."], "ground_state": {"method": "r²SCAN+rVV10", "program": "dft", "energy_above_hull_meV_per_atom": 28, "magnetic_order": "none"}, "notes_on_the_results": {"notes": ["Without the coupling, neither edge is a threefold level that lies clear of the other bands, so no split-off energy is given.", "Spins at the valence edge: the band's two branches lie 31 meV apart, with their spins along [0 1 0]. The edge is a valley away from the k-points at which time reversal makes them meet, so it has no linear coefficient. Of such points the band comes nearest to the edge at Γ, 44 meV lower, near which its branches part by 2αk, with α of 0.06 eV Å along [0 1 0], under 0.05 along [1 0 0], and next to nothing at right angles to both.", "Spins at the conduction edge: the band's two branches lie 27 meV apart. The edge lies 0.033 Å⁻¹ from the zone-boundary point k = (0, 1, 0), where time reversal makes them meet, and 6.1 meV lower than the band there. Near that point they part by 2αk, with a linear coefficient α of 0.40 eV Å along [0 1 0] and next to nothing across it. The spins keep mostly to one axis, along [1 0 0]. Their component along it makes up 100% of their squared length, with each direction of k weighted by its splitting squared. Rashba's pattern makes up 53% of the spins' squared length, with the same weights."]}, "run_times": {"this_property": ["r²SCAN single point, 2 runs (11 atoms): 13 s (40 k-points) and 26 s (135 k-points) on 4 vCPUs (AMD EPYC).", "r²SCAN single point with band energies, 2 runs (11 atoms, 40 k-points): 16 s (bands at 12 k-points) and 29 s (bands at 44 k-points) on 4 vCPUs (AMD EPYC).", "r²SCAN+SOC single point with band energies (11 atoms, 40 k-points, with a search for the band edges over many further k-points): 51 s on 16 vCPUs (AMD EPYC).", "Together these used 19 vCPU-minutes."]}}